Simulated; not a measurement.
{"formula": "Ti6IrC4", "space_group": "Cmcm", "property": "relaxed structure and formation energy", "method": {"name": "r²SCAN", "program": "dft", "known_error": "On alloys and other crystals with few anions or none in our tests, it missed measured formation enthalpies by 0.05 eV per atom and volumes by 1.5% on average. Its competing phases and elements may have used any of our builds. Put on one zero, their energies agreed within 0.13 meV per atom in nine of ten, but about one magnetic run in fifty ended in another state."}, "notes": ["A learned potential took the relaxation's first steps, and DFT finished it. No distortion of lower symmetry was looked for, except any that an order of spins or orbitals brings, so the crystal may be unstable against one.", "The values with spin–orbit coupling rest on a further run, with no atom moved. All the others leave it out.", "The hull is built from a list of measured and predicted phases of these elements, in the same method. Most of those were relaxed by a learned potential and then loosely by DFT, which in a few left the potential's cell as it was.", "In our tests the cohesive energies of 22 transition metals missed by 0.4 eV per atom on average, and a compound carries its elements' errors in proportion.", "The states at the Fermi level are averaged over about 0.1 eV.", "A label such as Ti1 counts that element's sites, in the structure's order.", "The formation energy is relative to ω-Ti (lower in r²SCAN than its usual form), fcc Ir and graphite.", "Our list of phases has no other structure of this formula, so none was compared."], "values": {"formation_energy_eV_per_atom": -0.934, "energy_above_hull_meV_per_atom": 36, "cohesive_energy_eV_per_atom": 6.91, "band_gap_eV": 0.0, "states_at_fermi_level_per_eV_per_atom": 0.26, "unenhanced_sommerfeld_coefficient_mJ_per_K2_per_mol_of_atoms": 0.62, "density_g_per_cm3": 6.69, "volume_Å3_per_atom": 11.91, "magnetic_order": "none", "formation_energy_with_spin_orbit_eV_per_atom": -0.933, "band_gap_with_spin_orbit_eV": 0.0, "states_at_fermi_level_with_spin_orbit_per_eV_per_atom": 0.28, "dimensions_of_bonding": 3, "is_polar": false, "nearest_neighbours_Å": {"Ti–C": 2.06, "Ti–Ir": 2.48}, "neighbours": {"Ti1": "6 C (4 at 2.20 and 2 at 2.21 Å) and 12 Ti at 2.91 to 3.13 Å [TiC₆ octahedron]", "Ti2": "2 C at 2.21 Å (148° apart), 3 Ir (2 at 2.48 and 1 at 3.23 Å) and 10 Ti (4 at 3.02, 2 at 3.07 and 4 at 3.31 Å)", "Ti3": "5 C (1 at 2.11, 2 at 2.18 and 2 at 2.19 Å), 12 Ti at 2.98 to 3.31 Å and 1 Ir at 3.08 Å", "Ti4": "3 C (1 at 2.06 and 2 at 2.11 Å), 2 Ir at 2.59 Å and 10 Ti at 2.91 to 3.35 Å", "Ir": "9 Ti (6 at 2.48 to 2.59 and 3 at 3.08 to 3.23 Å) and 2 Ir at 3.07 Å", "C1 and C2": "6 Ti at 2.06 to 2.21 Å"}, "lowest_mixture_of_other_formulas": [{"formula": "Ti6C5", "space_group": "C2/m", "share_of_atoms": 0.8, "formation_energy_eV_per_atom": -0.984, "structure_is_from": "Alexandria"}, {"formula": "TiIr", "space_group": "Cmmm", "share_of_atoms": 0.145, "formation_energy_eV_per_atom": -0.957, "structure_is_from": "OQMD"}, {"formula": "Ti2Ir", "space_group": "I4/mmm", "share_of_atoms": 0.054, "formation_energy_eV_per_atom": -0.781, "structure_is_by_analogy": true}], "energy_above_that_mixture_meV_per_atom": 36}, "structure": {"cell": {"a": 3.074, "b": 10.354, "c": 16.464}, "sites": [["Ti", "4a", 0, 0, 0], ["Ti", "4c", 0, 0.1515, 0.25], ["Ti", "8f", 0, 0.2761, 0.5776], ["Ti", "8f", 0, 0.4593, 0.1482], ["Ir", "4c", 0, 0.8391, 0.25], ["C", "8f", 0, 0.0917, 0.121], ["C", "8f", 0, 0.3613, 0.039]], "relaxed_in": "r²SCAN", "before_relaxation": {"source": "a calculated one from the Alexandria database", "space_group": "Cmcm", "cell": {"a": 3.078, "b": 10.395, "c": 16.534}, "sites": [["Ti", "4a", 0, 0, 0], ["Ti", "4c", 0, 0.1498, 0.25], ["Ti", "8f", 0, 0.2757, 0.5774], ["Ti", "8f", 0, 0.4595, 0.1475], ["Ir", "4c", 0, 0.8389, 0.25], ["C", "8f", 0, 0.092, 0.1212], ["C", "8f", 0, 0.3614, 0.0387]]}}, "notes_on_the_results": {"notes": ["Through its 2 to 6 C, each Ti shares edges with 0 to 12 Ti, and corners with 6 to 10 Ti (Ti–C–Ti 89 to 180°). That count leaves out Ir.", "No lower state came from starting with parallel or opposed spins."]}, "run_times": {"relaxation_and_ground_state": ["The learned potential PET-MAD, first guess at the structure, which DFT may not use (22 atoms): 13 s on 4 vCPUs (Intel Xeon).", "r²SCAN single point, 2 runs (22 atoms): 44 s (40 k-points, spin-polarised) and 70 s (160 k-points, light settings) on 4 vCPUs (Intel Xeon).", "r²SCAN single point, 8 runs: from 11 s (22 atoms, 160 k-points, spin-polarised, light settings) to 75 s (44 atoms, 80 k-points, spin-polarised, light settings) on 16 vCPUs, summing to 3.8 min.", "r²SCAN relaxation (22 atoms, 160 k-points, 5 steps): 25 s on 16 vCPUs (Intel Xeon).", "r²SCAN single point with band energies (22 atoms, 216 k-points, bands at 170 k-points): 21 s on 16 vCPUs (AMD EPYC).", "r²SCAN single point with density of states (22 atoms, 90 k-points, 720-point k-mesh for the density of states): 20 s on 16 vCPUs (AMD EPYC).", "r²SCAN+SOC single point with density of states (22 atoms, 90 k-points, 720-point k-mesh for the density of states): 80 s on 16 vCPUs (Intel Xeon).", "Together these used 1.8 vCPU-hours."]}}